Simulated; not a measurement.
{"fragment": "cyclo[CH2CH2CH2CH2CH2]", "formula": "C5H10", "face": "Co(0001)", "about": "Part of a network of reactions for the thermal atomic layer deposition of Co on itself. The slab was cut from the crystal at rev-vdW-DF2's lattice (a = 2.478, c = 4.003 Å), and is 6.0 Å thick, with its lowest 50% of atoms held. It's a magnet in rev-vdW-DF2, with up to 1.7 μB on an atom, and the learned potentials that proposed its structures take no spin. In rev-vdW-DF2's tests of this slab with Cl, CO and an adatom, a finer k-mesh than the energies' moved an energy of adsorption by up to 0.02 eV (1.2%), a wider cell (where the site was the same) by 0.01 eV (0.7%), and more held layers by 0.02 eV (0.9%), where the percentages are of those energies' mean size. r²SCAN+rVV10 makes the clean slab a stronger magnet than rev-vdW-DF2 does (1.80 μB an atom against 1.67), and can stand apart on it: counted from CH₄ and H₂, it puts a C atom 0.67 eV higher, against at most 0.13 on the pure metals without spin.", "method": "Plane-wave PAW DFT. rev-vdW-DF2 made the structures and vibrations, from starts that learned potentials proposed, and r²SCAN+rVV10, optB88-vdW and RPBE are single points on those structures. optB88-vdW is close kin to rev-vdW-DF2, so their agreement shows little, and RPBE has no dispersion, so it binds large fragments too weakly. A star marks what is adsorbed. Each fragment is alone in its cell on a clean face, where a film that grows is crowded and rough. Energies are electronic, with no zero-point energy unless they say so. The slab is Co64, with its lowest 32 atoms held, in a cell of 0.85 nm² by 25 Å, with a dipole correction. Its k-mesh is 2×2 shifted for structures and 3×3 shifted for energies, which are extrapolated from a Gaussian smearing of 0.2 eV. Each energy had a search for lower electronic states. rev-vdW-DF2's also tested for a magnet, and the other methods have spin only where it found one. Free molecules and solids were relaxed in rev-vdW-DF2 too, in cells and meshes of their own, and each method has one cutoff for them and the slab. Atoms count as bonded within 1.22 times the sum of their covalent radii plus 0.1 Å, and hollows of different stacking aren't told apart. Wavenumbers are with the slab held still, so by the reduced mass the stretch of a bond to one of its atoms is too low, by up to about half where that atom is much the lighter.", "search": "The learned potential PET-MAD relaxed 112 starts, which were made by docking it at random sites. It then tried 96 changes to the lowest. Another learned potential relaxed 144 more starts. DFT relaxed 5 of the proposed structures.", "known_errors": ["Against 9 binding energies of H, O and small molecules on Ru, Rh and Ir, derived from measurements, the mean absolute error was 0.33 eV (29% of the mean size) in rev-vdW-DF2, 0.49 (43%) in r²SCAN+rVV10, 0.33 (29%) in optB88-vdW and 0.29 (25%) in RPBE. In rev-vdW-DF2, all of them were too strong. RPBE's error is mostly that of NH₃ and two alkanes, which it binds too weakly or not at all. In rev-vdW-DF2, 7 differences between them of over 0.2 eV (0.61 on average) were 25% off, and 100% had the right sign. So rev-vdW-DF2 missed our pass mark (0.2 eV and 25%, with differences under 50% off and 85% right in sign). Trends between faces are barely tested. No measured case had a halogen, a precursor or a large ligand, or was on Mo or a compound.", "A random 75 early fragments were searched again, about three times as hard and from another seed. In rev-vdW-DF2 that found a state over 0.1 eV lower (3% of a mean formation energy) in 6 of them, by at most 0.8 eV. The larger ones among them had had about 50 to 65 starts on PET-MAD, where later ones have 112."], "adsorption_energy_eV": {"reaction": "cyclo[CH2CH2CH2CH2CH2](g) → cyclo[CH2CH2CH2CH2CH2]*", "rev-vdW-DF2": -0.51, "r²SCAN+rVV10": -0.61, "optB88-vdW": -0.6, "RPBE": 0.32, "range": "0.93 eV, 182% of their mean size (0.10 eV without RPBE)", "signs": "differ, but only by RPBE's"}, "formation_energy_eV": {"reaction": "5 CH4(g) → cyclo[CH2CH2CH2CH2CH2]* + 5 H2(g)", "rev-vdW-DF2": 2.95, "r²SCAN+rVV10": 3.32, "optB88-vdW": 2.87, "RPBE": 4.43, "range": "1.56 eV, 46% of their mean size (0.45 eV without RPBE)", "signs": "agree"}, "desorption": {"about": "Whole, by detailed balance with an ideal gas, assuming that every collision sticks with no barrier, on 15 sites a nm². It may react sooner. The adsorbate's atoms vibrate harmonically on a rigid slab, with imaginary modes and those under 50 cm⁻¹ raised to that, which understates the entropy of what is loosely bound.", "°C": [200, 300, 400], "rev-vdW-DF2_zero_point_change_on_adsorbing_eV": -0.05, "free_energy_of_adsorption_at_10_Pa_eV": {"rev-vdW-DF2": [0.61, 0.85, 1.07], "r²SCAN+rVV10": [0.51, 0.75, 0.97], "optB88-vdW": [0.52, 0.75, 0.98]}, "log10_rate_constant_per_s": {"rev-vdW-DF2": [10.5, 11.4, 12.0], "r²SCAN+rVV10": [9.5, 10.5, 11.2], "optB88-vdW": [9.5, 10.5, 11.2], "range": [1.0, 0.9, 0.8]}, "unbound_at_this_structure_or_too_weakly_bound_for_a_rate_in": ["RPBE"]}, "in_rev-vdW-DF2": {"bonded": "no bond to the slab", "bonds_to_the_slab_Å": "none, and the nearest contact is 2.18 Å", "own_bonds_Å": {"C1–C4": 1.55, "C4–C7": 1.54, "C7–C10": 1.53, "C1–C13": 1.54, "C10–C13": 1.53}, "bader_charge_e": -0.04, "bader_charges_e": {"C1": 0.02, "C4": 0.02, "C7": 0.04, "C10": 0.03, "C13": 0.04}, "work_function_eV": {"clean": 5.21, "with_it": 4.6}, "moment_of_the_cell_μB": {"clean": 106.89, "with_it": 106.81}, "largest_move_of_a_slab_atom_Å": 0.02, "wavenumbers_cm-1": "37 51 56 68 79 88 100 266 528 603 717 791 834 875 884 896 921 954 1017 1031 1137 1142 1170 1180 1207 1244 1250 1266 1291 1299 1387 1403 1415 1426 1443 2683 2750 2763 2927 2929 2962 2964 2977 2984 2992", "structure_Å": "C1 0.00 0.00 3.33; H2 -0.44 -0.75 4.00; H3 -0.38 -0.25 2.31; C4 1.55 -0.01 3.33; H5 1.92 -0.30 2.32; H6 1.97 -0.76 4.02; C7 1.99 1.42 3.67; H8 2.18 1.52 4.75; H9 2.92 1.71 3.14; C10 0.79 2.28 3.28; H11 0.80 3.30 3.71; H12 0.78 2.42 2.17; C13 -0.42 1.44 3.69; H14 -0.58 1.53 4.78; H15 -1.35 1.75 3.20"}, "run_times": ["a search for a fragment's poses with the learned potential PET-MAD (79 atoms): 626 s on 16 vCPUs (Intel Xeon).", "relaxations with a learned potential, and not DFT (79 atoms): 23 s on one shared H100.", "rev-vdW-DF2 relaxation of a slab, 6 runs (64 to 79 atoms): 82 to 506 s each on 16 vCPUs (AMD EPYC, Intel Xeon).", "rev-vdW-DF2 single point on a slab, with a search for lower electronic states, 3 runs (64 to 79 atoms): 125 to 431 s each on 16 vCPUs (AMD EPYC, Intel Xeon).", "r²SCAN+rVV10 single point on a slab, with a search for lower electronic states, 2 runs (64 to 79 atoms): 284 to 301 s each on 16 vCPUs (AMD EPYC).", "optB88-vdW single point on a slab, with a search for lower electronic states, 2 runs (64 to 79 atoms): 136 to 217 s each on 16 vCPUs (AMD EPYC).", "RPBE single point on a slab, with a search for lower electronic states, 2 runs (64 to 79 atoms): 103 to 338 s each on 16 vCPUs (AMD EPYC, Intel Xeon).", "rev-vdW-DF2 force constants of an adsorbate by finite differences in the DFT code, 3 runs (79 atoms): 521 to 2,015 s each on 16 vCPUs (AMD EPYC, Intel Xeon)."]}